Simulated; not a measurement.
{"formula": "Ba3Ta5O15", "space_group": "P4/mbm", "property": "relaxed structure and formation energy", "method": {"name": "r²SCAN", "program": "dft", "known_error": "On oxides and halides in our tests, it missed measured formation enthalpies by 0.07 eV per atom and volumes by 1% on average. Its competing phases and elements may have used any of our builds. Put on one zero, their energies agreed within 0.13 meV per atom in nine of ten, but about one magnetic run in fifty ended in another state."}, "notes": ["A learned potential took the relaxation's first steps, and DFT finished it. No distortion of lower symmetry was looked for, except any that an order of spins or orbitals brings, so the crystal may be unstable against one.", "The values with spin–orbit coupling rest on a further run, with no atom moved. All the others leave it out.", "The hull is built from a list of measured and predicted phases of these elements, in the same method. Most of those were relaxed by a learned potential and then loosely by DFT, which in a few left the potential's cell as it was.", "In our tests the cohesive energies of 22 transition metals missed by 0.4 eV per atom on average, and a compound carries its elements' errors in proportion.", "The states at the Fermi level are averaged over about 0.1 eV.", "A label such as Ba1 counts that element's sites, in the structure's order.", "The formation energy is relative to bcc Ba, bcc Ta and O₂ molecules.", "Our list of phases has no other structure of this formula, so none was compared."], "values": {"formation_energy_eV_per_atom": -3.266, "energy_above_hull_meV_per_atom": 0, "cohesive_energy_eV_per_atom": 7.11, "band_gap_eV": 0.0, "states_at_fermi_level_per_eV_per_atom": 0.1, "unenhanced_sommerfeld_coefficient_mJ_per_K2_per_mol_of_atoms": 0.25, "density_g_per_cm3": 8.13, "volume_Å3_per_atom": 13.82, "magnetic_order": "none", "formation_energy_with_spin_orbit_eV_per_atom": -3.264, "band_gap_with_spin_orbit_eV": 0.0, "states_at_fermi_level_with_spin_orbit_per_eV_per_atom": 0.11, "dimensions_of_bonding": 3, "is_polar": false, "nearest_neighbours_Å": {"Ta–O": 1.96, "Ba–O": 2.8}, "neighbours": {"Ba1": "12 O (8 at 2.80 and 4 at 2.81 Å) [BaO₁₂ cuboctahedron]", "Ba2": "13 O at 2.82 to 3.37 Å [2 more O at 3.49 Å]", "Ta1 and Ta2": "6 O at 1.96 to 2.05 Å [TaO₆ octahedron, angles 84 to 97°]", "O1": "2 Ta at 1.99 Å (180° apart) and 2 Ba at 3.02 Å", "O2 and O4": "2 Ta at 1.96 to 1.99 Å (141 to 145° apart) and 2 Ba at 2.82 to 2.87 Å", "O3": "2 Ta at 1.99 Å (176° apart) and 2 Ba at 2.81 and 3.23 Å", "O5": "2 Ta at 2.00 and 2.05 Å (177° apart) and 4 Ba (2 at 2.80 and 2 at 3.37 Å)"}, "shortest_distances_of_other_pairs_Å": {"Ba–Ta": 3.49, "Ta–Ta": 3.75, "Ba–Ba": 3.98}, "lowest_mixture_of_other_formulas": [{"formula": "BaTa2O6", "space_group": "Pbam", "share_of_atoms": 0.783, "formation_energy_eV_per_atom": -3.283, "structure_is_by_analogy": true}, {"formula": "Ba5Ta4O15", "space_group": "P-3m1", "share_of_atoms": 0.209, "formation_energy_eV_per_atom": -3.315, "structure_is_from": "the Materials Project"}, {"formula": "Ta", "space_group": "P-42_1m", "share_of_atoms": 0.009, "formation_energy_eV_per_atom": -0.01, "lies_below_the_elements_reference": true, "structure_is_from": "the Materials Project"}], "energy_above_that_mixture_meV_per_atom": -4}, "structure": {"cell": {"a": 12.637, "c": 3.982}, "sites": [["Ba", "2a", 0, 0, 0], ["Ba", "4g", 0.1693, 0.6693, 0], ["Ta", "2c", 0, 0.5, 0.5], ["Ta", "8j", 0.0766, 0.2131, 0.5], ["O", "2d", 0, 0.5, 0], ["O", "4h", 0.2813, 0.7813, 0.5], ["O", "8i", 0.0779, 0.2084, 0], ["O", "8j", 0.0067, 0.6563, 0.5], ["O", "8j", 0.0683, 0.8595, 0.5]], "relaxed_in": "r²SCAN", "before_relaxation": {"source": "a calculated one from the Materials Project", "space_group": "P4/mbm", "cell": {"a": 12.664, "c": 3.991}, "sites": [["Ba", "2a", 0, 0, 0], ["Ba", "4g", 0.1693, 0.6693, 0], ["Ta", "2c", 0, 0.5, 0.5], ["Ta", "8j", 0.0765, 0.2133, 0.5], ["O", "2d", 0, 0.5, 0], ["O", "4h", 0.2817, 0.7817, 0.5], ["O", "8i", 0.078, 0.2085, 0], ["O", "8j", 0.0064, 0.6562, 0.5], ["O", "8j", 0.0684, 0.859, 0.5]]}}, "notes_on_the_results": {"notes": ["Through its 12 O, Ba1 shares faces with 6 Ba and 8 Ta, and corners with 8 Ba. Through its 13 O, Ba2 shares faces with 4 Ba and 6 Ta, edges with 4 Ta, and corners with 5 Ba. Through its 6 O, Ta1 shares faces with 4 Ba, and corners with 6 Ta (Ta–O–Ta 145 to 180°). Through its 6 O, Ta2 shares faces with 4 Ba, edges with 2 Ba, and corners with 6 Ta (Ta–O–Ta 141 to 177°).", "The relaxed crystal is itself among the listed phases, one from the Materials Project, and the Materials Project or the COD lists a sample in its space group.", "No lower state came from starting with parallel or opposed spins.", "Its Fermi level lies about 0.5 eV above a gap of about 3.0 eV, with 2 electrons between them for every 46 atoms. A functional without exact exchange, or a high symmetry, can spread out a carrier that the real crystal traps."]}, "run_times": {"relaxation_and_ground_state": ["The learned potential PET-MAD, first guess at the structure, which DFT may not use (46 atoms): 19 s on 4 vCPUs (AMD EPYC).", "r²SCAN single point, 5 runs (46 atoms): from 18 s (32 k-points, light settings) to 2.0 min (16 k-points, spin-polarised) on 4 vCPUs, summing to 5.1 min.", "r²SCAN single point, 8 runs (spin-polarised, light settings): from 14 s to 35 s (both of those: 46 atoms, 32 k-points) on 16 vCPUs, summing to 3.0 min.", "r²SCAN relaxation (46 atoms, 90 k-points, 6 steps): 74 s on 4 vCPUs (AMD EPYC 9R45).", "r²SCAN single point with band energies (46 atoms, 80 k-points, bands at 64 k-points): 43 s on 16 vCPUs (AMD EPYC).", "r²SCAN single point with density of states (46 atoms, 32 k-points, 256-point k-mesh for the density of states): 30 s on 16 vCPUs (AMD EPYC).", "r²SCAN+SOC single point with density of states (46 atoms, 32 k-points, 256-point k-mesh for the density of states): 83 s on 16 vCPUs (AMD EPYC).", "Together these used 1.9 vCPU-hours."]}}